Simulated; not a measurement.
{"formula": "ZnGa3Sn", "space_group": "P2_1/m", "property": "Bader charges", "method": {"name": "r²SCAN, with Bader's analysis of the density", "program": "our DFT code", "known_error": "In our tests on over 100 crystals, our DFT code's and VASP's mean charges of an element differed by 0.01 e in the median, and by about 0.3 e at most, in perchlorates, where our DFT code's match a calculation with all the electrons."}, "notes": ["A Bader charge is not an oxidation state: in a salt it's usually smaller, and in an alloy it also counts how the atoms share the space.", "Our own script averages the atoms' charges, and gives any maximum of the density on a bond between two like atoms of a non-metal or metalloid to those atoms.", "Electrons between the atoms, as in an electride, count as an atom's unless the density has a maximum there.", "The values leave out spin–orbit coupling.", "The remaining notes are on the crystal's structure and ground state.", "r²SCAN puts grey tin, the reference for Sn, about 0.1 eV per atom too far below white tin, the metal (against the real difference in Mehl et al., arXiv:2010.07168). So a metal's formation energy can be about 0.1 eV too high for each Sn atom, as our fit to measured intermetallics also finds, with a wide scatter. That changes its energy above the hull only where elemental Sn is a competing phase."], "caution": "The crystal's structure or ground state is in some doubt; see the notes after the results.", "values": {"mean_charges_e": {"Zn": 0.0, "Ga": -0.01, "Sn": 0.01}, "mean_basin_volumes_Å3": {"Zn": 15.7, "Ga": 19.6, "Sn": 25.3}}, "structure": {"cell": {"a": 6.653, "b": 5.373, "c": 6.428, "beta": 119.72}, "sites": [["Zn", "2a", 0, 0, 0], ["Ga", "2e", 0.2455, 0.25, 0.4516], ["Ga", "2e", 0.2982, 0.25, 0.9072], ["Ga", "2e", 0.6839, 0.25, 0.6409], ["Sn", "2e", 0.7614, 0.25, 0.258]], "relaxed_in": "r²SCAN", "starting_structure": "a calculated one from the Alexandria database"}, "ground_state": {"method": "r²SCAN", "program": "our DFT code", "energy_above_hull_meV_per_atom": 103, "magnetic_order": "none"}, "notes_on_the_results": {"notes": ["The remaining notes are on the crystal's structure and ground state.", "The crystal's relaxation moved far from the starting structure."]}, "run_times": {"this_property": ["Our DFT code, r²SCAN single point with Bader charges (10 atoms, 504 k-points): 18 s on 16 vCPUs (AMD EPYC)."]}}